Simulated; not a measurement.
{"title": "Selective deposition: a molecule's loss from a full layer of nPrCOOH [butanoic acid] on bare Ru(0001), by H₂ [hydrogen]", "notation": "A star marks what is bound to the surface. Where an atom or a bond is called the face's, it may be the layer's.", "scope": "Only a few sorts of loss were searched, and “the by-product” is whatever leaves the layer. The co-reactant has to react within the layer. Any that splits elsewhere on the metal and diffuses in is left out. No other isomer of what leaves was searched.", "series": [{"series": "Selective deposition: a molecule's loss from a layer of nPrCOOH [butanoic acid] on each surface, by H₂ [hydrogen]", "what_changes": "the surface"}, {"series": "Selective deposition: a molecule's loss from a layer of each inhibitor on bare Ru(0001), by H₂ [hydrogen]", "what_changes": "the inhibitor"}, {"series": "Selective deposition: a molecule's loss from a layer of nPrCOOH [butanoic acid] on bare Ru(0001), by each co-reactant", "what_changes": "the co-reactant"}], "method": {"slab": "The slab was cut from the bulk crystal, with 4 atomic layers. The lowest 2 are held at the bulk's places. Its pattern was then repeated in a wider cell. It carries a layer of C₄H₇O₂ from nPrCOOH, held by O–Ru bonds (nPrCOOH → C₄H₇O₂* + ½ H₂), with 10 in the cell, or 6.3 per nm². Learned potentials proposed that packing, and it's full by our own criterion. For each sort of loss up to three molecules were tried, from the half that the potential finds better held (or the nearest pairs, for a disulfide), and the easiest is given. A weaker one may go sooner, and the last ones later. For this record DFT relaxed all but the 50 held atoms of the slab's 230 (Ru₁₀₀C₄₀H₇₀O₂₀), in a periodic cell of 13.49 by 13.49 Å at 120° (1.57 nm²) that is 27.5 Å high.", "dft": "Plane-wave PAW DFT, with a cutoff of 540 eV (around which the plane waves fade out), a 2×2 mesh of k-points shifted from Γ by 0.5 and 0.5 of a step, Gaussian smearing of 0.2 eV and a dipole correction. Each gas is one molecule in a box, at the same cutoff. Structures were converged on r²SCAN+rVV10's own forces, to 0.03 eV/Å unless a doubt says otherwise, by our optimiser, in which a learned potential only chooses the next point. Each energy is then a single point with a search for lower electronic states, magnetic ones included. The values in optB88-vdW, rev-vdW-DF2 and RPBE are such single points on r²SCAN+rVV10's structures, and not those methods' own minima or saddles. RPBE has no dispersion term, so can put a state that dispersion binds, as it does a large adsorbed molecule, far too high.", "search_for_poses": "The bound state is the lowest unreacted one that the searches for reactions met, so only places near the reacting sites were tried.", "search_for_reactions": "The sorts of reaction were chosen by rule, from the molecule's groups and the face's sites. Each was searched with the potential PET-MAD (PET-MAD-S 1.6, learned from r²SCAN without spin), with D3(BJ) added, from many docked starts at a few sites of each kind, by climbing from half-made bonds and by driving them. DFT followed the likeliest paths of the likeliest sorts, going by their tops and by how firmly their products are held. A product is its own path's, and a lower one may lie at another site. A saddle has a negative curvature in DFT, and was followed down on both sides. No barrier was searched for between the gas, the bound state and a path's own start. A lower path, or another reaction altogether, may exist.", "warnings": "The optimiser's points go through the program's interface for dynamics, which can warn of a trajectory's energy whenever the search jumps to an unrelated structure. A real change of electronic state at a given structure shows against its single point, and is then listed as a doubt.", "states": "All of these are r²SCAN+rVV10's, unless a key names another method. An atom's number is its place in the cell, and a bonded neighbour is any atom within about 1.3 times the sum of the covalent radii, which at a saddle can be a mere contact. Energies count from the surface before the step, with any arriving gas far away. An imaginary wavenumber is from DFT's curvature along a direction that the optimiser's model gave, so its size is a lower limit. Where a molecule has no bound empty level, its LUMO is a state of its box. A d band's centre is taken from 10 eV below the Fermi level to 5 eV above. The dipole is the whole cell's, and is positive where its positive end is on top. Lists of vibrations hold the other atoms still, and so can give a smaller imaginary one. Positions are those of the molecule and the atoms that hold it, with the vacuum along +z."}, "known_errors": ["This method's transition states missed our check against measurements: r²SCAN+rVV10 put 18 of 19, mostly of small molecules on silicon and metals, lower against the gas than experiments do, and was off by 0.38 eV on average (76% of their mean size, or 3.7 decades in a rate at 250 °C), and rev-vdW-DF2 by 0.30 eV (59%). A second check judged r²SCAN+rVV10's mean errors by pass marks that we fixed beforehand. Its measurements are mostly of small molecules, and its desorptions mostly of weakly bound ones, near 200 K. The 55 free-energy barriers to desorption from metals were 22% off, mostly too high, which passes, but is no better than guessing one value for all (rev-vdW-DF2 was 30% off, mostly too low, and misses). Without Au and Ag r²SCAN+rVV10's error is 32%, which would miss. The 31 on bare oxides and graphite were 18% off, which passes (rev-vdW-DF2 was 29% off, and misses). The 20 prefactors of desorption were 1.5 decades off, mostly too high, which only just passes, but is no better than guessing one value for all. The 16 free-energy barriers to a first reaction on metals were 26% off, mostly too low, which misses (rev-vdW-DF2 was 26% off, mostly too low, and misses). The 14 free-energy barriers to a layer's decomposition on metals were 51% off, mostly too high, which misses, and is no better than guessing one value for all (rev-vdW-DF2 was 50% off, and misses). The worst was four times too high, in a perfect layer that left its fragments no free site, and 3 more layers gave no value. The 10 chances that a precursor reacts at a collision were 4.2 decades off, too high in 8, which misses, and is no better than guessing one value for all (rev-vdW-DF2 was 4.0 decades off, too high in 8, and misses). About half of those references are our estimates from the dose that saturates a face, whereas the calculation is for its best site. The 12 chances that H₂ or CH₄ reacts at a collision with a metal were 1.6 decades off, too high in 12, which passes (rev-vdW-DF2 was 1.0 decades off, too high in 10, and passes). The 43 full layers' densities were 27% off, which misses. On metals the outcome was right for 42 of 43 molecules that react on heating, and 18 of 27 that leave whole, which misses. Another 5 of its slowest cases hadn't ended. No rate was checked for a precursor of Mo, Ru or Hf, on a native oxide, or for any precursor on a layer.", "Outside the rates, energies are electronic ones, extrapolated to no smearing, with no zero-point, thermal or entropy terms and no spin–orbit coupling. They hold for this slab and coverage, and the slab's size wasn't varied for this case.", "The layer is one small, perfect patch, and its neighbours' rearranging adds noise to every energy. A molecule beside a gap, a step or an earlier loss may go much sooner. One that has made further bonds to the face or to its neighbours, which this layer leaves out, may go much later.", "These are calculated steps on ideal slabs, and no forecast of whether or where a film grows, even where the methods agree. A rule that we built on such steps called 22 of 50 published cases of selective deposition rightly (44%), where always saying “no selectivity” gets 25."], "binding": {"value": {"quantity": "adsorption energy, which is negative where it binds. With its sign turned it's the barrier to desorption, if none lies in the way of adsorption"}, "held_by": "2 bonds between its H and the face's Ru", "shortest_distances_Å": {"its H to the face's Ru": 1.77}, "its_most_stretched_bond": "H–H, by 14%", "states": {"the surface alone": {"bonded_neighbours_Å": {"Ru79": "9 Ru at 2.54 to 2.71"}, "bader_charges_e": {"Ru79": 0.05}, "work_function_eV": 3.31, "d_band_centres_from_the_fermi_level_eV": {"Ru79": -1.77}, "dipole_e_Å": 1.53}, "the free molecule": {"bonded_neighbours_Å": {"H231": "H232 0.74", "H232": "H231 0.74"}, "bader_charges_e": {"H231": 0.0, "H232": 0.0}, "homo_lumo_gap_eV": {"r²SCAN+rVV10": 10.91}}, "the bound molecule": {"bonded_neighbours_Å": {"Ru79": "H232 1.77, H231 1.77, 9 Ru at 2.55 to 2.72", "H231": "H232 0.84, Ru79 1.77", "H232": "H231 0.84, Ru79 1.77"}, "bader_charges_e": {"Ru79": 0.06, "H231": 0.01, "H232": 0.01, "sum over the atoms from the gas": 0.03}, "work_function_eV": 3.28, "dipole_e_Å": 1.55}}, "vibrations": {"method": "r²SCAN+rVV10, harmonic, with imaginary wavenumbers written as negative", "moving_atoms": "H2", "zero_point_energy_less_the_reactants_eV": 0.16, "wavenumbers_per_cm": [3000, 1656, 954, 562, 494, 329]}, "positions_Å": "Ru79 4.05 0.76 12.27; H231 3.64 0.81 13.99; H232 4.48 0.80 13.98"}, "reactions": [{"sort": "the group's replacement by the co-reactant", "equation": "C₄H₇O₂* + H₂ → nPrCOOH + H*", "reacting_bonds": {"where_the_path's_search_began": "at a Ru atom bonded to nine Ru, for the second molecule that was tried", "bonds_to_form": ["H232–O184"], "bonds_to_break": ["H231–H232"], "pairs_that_the_search_drew_together": ["H231–Ru79"], "bonds_free_to_break_or_stay": ["O183–Ru82", "O184–Ru78"]}, "outcome": "One saddle was found on the path. The product has a lower form, which a learned potential found and DFT relaxed, and the way to it wasn't calculated.", "values": [{"quantity": "barrier, from the bound molecule to the highest saddle"}, {"quantity": "energy of the highest saddle, from the reactants apart", "eV": {"optB88-vdW": 0.65, "rev-vdW-DF2": 0.55, "RPBE": 1.0}}, {"quantity": "reaction energy with all the products on the surface, from the reactants apart", "eV": {"r²SCAN+rVV10": 0.2, "optB88-vdW": 0.35, "rev-vdW-DF2": 0.28, "RPBE": 0.67}, "agreement": "The slab's 3 methods with dispersion agree on the sign, and span 0.15 eV, or 75% of r²SCAN+rVV10's value. RPBE, without dispersion, has the same sign as r²SCAN+rVV10."}, {"quantity": "reaction energy with the by-product in the gas, from the reactants apart", "eV": {"r²SCAN+rVV10": 1.7, "optB88-vdW": 1.59, "rev-vdW-DF2": 1.3, "RPBE": -1.23}, "agreement": "The slab's 3 methods with dispersion agree on the sign, and span 0.40 eV, or 24% of r²SCAN+rVV10's value. RPBE, without dispersion, has the opposite sign to r²SCAN+rVV10."}, {"quantity": "the same, with the product in its settled form", "eV": {"r²SCAN+rVV10": 1.5, "optB88-vdW": 1.42, "rev-vdW-DF2": 1.11, "RPBE": -1.48}, "agreement": "The slab's 3 methods with dispersion agree on the sign, and span 0.39 eV, or 26% of r²SCAN+rVV10's value. RPBE, without dispersion, has the opposite sign to r²SCAN+rVV10."}, {"quantity": "desorption energy of the by-product, which includes the surface's relaxation afterwards, with no barrier searched for"}], "states": [{"state": "the path's start", "is": "a minimum", "energy_eV": -0.5, "lengths_Å": {"H232–O184": 2.41, "H231–H232": 0.84, "H231–Ru79": 1.77, "O183–Ru82": 2.07, "O184–Ru78": 2.1}, "bonded_neighbours_Å": {"Ru78": "O184 2.10, 9 Ru at 2.56 to 2.73", "Ru79": "H232 1.77, H231 1.77, 9 Ru at 2.55 to 2.72", "Ru82": "O183 2.07, 9 Ru at 2.56 to 2.73", "O183": "C182 1.26, Ru82 2.07", "O184": "C182 1.26, Ru78 2.10", "H231": "H232 0.84, Ru79 1.77", "H232": "H231 0.84, Ru79 1.77"}, "bader_charges_e": {"Ru78": 0.25, "Ru79": 0.06, "Ru82": 0.25, "O183": -1.18, "O184": -1.19, "H231": 0.01, "H232": 0.01, "sum over the atoms from the gas": 0.03}, "work_function_eV": 3.28, "dipole_e_Å": 1.55, "other_bonds_since_the_reactants": "Ru79–H232 formed"}, {"state": "the saddle", "is": "a saddle", "lengths_Å": {"H232–O184": 1.13, "H231–H232": 1.18, "H231–Ru79": 1.72, "O183–Ru82": 2.12, "O184–Ru78": 2.18}, "angles_deg": {"H231–H232–O184": 171, "Ru78–O184–H232": 86}, "imaginary_wavenumber_per_cm": 901, "bonded_neighbours_Å": {"Ru78": "O184 2.18, 9 Ru at 2.54 to 2.75", "Ru79": "H231 1.72, 9 Ru at 2.55 to 2.74", "Ru82": "O183 2.12, 9 Ru at 2.56 to 2.73", "O183": "C182 1.23, Ru82 2.12", "O184": "H232 1.13, C182 1.33, Ru78 2.18", "H231": "Ru79 1.72", "H232": "O184 1.13"}, "bader_charges_e": {"Ru78": 0.17, "Ru79": 0.11, "Ru82": 0.2, "O183": -1.18, "O184": -1.19, "H231": -0.32, "H232": 0.53}, "work_function_eV": 3.16, "dipole_e_Å": 1.66}, {"state": "the path's end", "is": "a minimum", "energy_eV": 0.2, "lengths_Å": {"H232–O184": 1.0, "H231–H232": 3.48, "H231–Ru79": 1.61, "O183–Ru82": 2.14, "O184–Ru78": 2.2}, "bonded_neighbours_Å": {"Ru78": "O184 2.20, 9 Ru at 2.55 to 2.73", "Ru79": "H231 1.61, 9 Ru at 2.53 to 2.70", "Ru82": "O183 2.14, 9 Ru at 2.56 to 2.73", "O183": "C182 1.22, Ru82 2.14", "O184": "H232 1.00, C182 1.35, Ru78 2.20", "H231": "Ru79 1.61", "H232": "O184 1.00"}, "bader_charges_e": {"Ru78": 0.16, "Ru79": 0.11, "Ru82": 0.19, "O183": -1.18, "O184": -1.21, "H231": -0.2, "H232": 0.67}, "work_function_eV": 3.01, "dipole_e_Å": 1.79}, {"state": "the surface after the step", "is": "a minimum", "lengths_Å": {"H231–Ru79": 1.62}, "bonded_neighbours_Å": {"Ru78": "9 Ru at 2.55 to 2.71", "Ru79": "H231 1.62, 9 Ru at 2.53 to 2.72", "Ru82": "9 Ru at 2.54 to 2.71", "H231": "Ru79 1.62"}, "bader_charges_e": {"Ru78": 0.04, "Ru79": 0.1, "Ru82": 0.02, "H231": -0.2}, "work_function_eV": 3.4, "dipole_e_Å": 1.46}, {"state": "the leaving gas", "is": "a molecule of C₄H₈O₂", "lengths_Å": {"H232–O184": 0.97}, "bonded_neighbours_Å": {"O183": "C182 1.20", "O184": "H232 0.97, C182 1.36", "H232": "O184 0.97"}, "bader_charges_e": {"O183": -1.23, "O184": -1.15, "H232": 0.59}, "homo_lumo_gap_eV": {"r²SCAN+rVV10": 5.92}}, {"state": "the settled product", "bonded_neighbours_Å": {"Ru78": "H231 1.79, 9 Ru at 2.54 to 2.73", "Ru79": "H231 1.81, 9 Ru at 2.54 to 2.73", "Ru82": "9 Ru at 2.55 to 2.70", "H231": "Ru78 1.79, Ru79 1.81"}, "bader_charges_e": {"Ru78": 0.08, "Ru79": 0.1, "Ru82": 0.03, "H231": -0.24}, "work_function_eV": 3.37, "dipole_e_Å": 1.49}], "vibrations_at_its_top": {"method": "r²SCAN+rVV10, harmonic, with imaginary wavenumbers written as negative", "moving_atoms": "C4H9O2", "zero_point_energy_less_the_reactants_eV": 0.07, "wavenumbers_per_cm": [3127, 3098, 3089, 3085, 3071, 3036, 3010, 1825, 1634, 1501, 1489, 1485, 1439, 1397, 1389, 1336, 1312, 1263, 1228, 1213, 1132, 1099, 1077, 1053, 943, 906, 872, 855, 747, 731, 686, 576, 516, 399, 319, 301, 275, 260, 242, 208, 186, 168, 147, 69, -908]}, "positions_Å": {"the saddle": "Ru78 6.76 0.78 12.26; Ru79 4.09 0.79 12.28; Ru82 8.09 3.09 12.30; C179 7.21 3.43 18.63; C180 7.31 3.47 17.11; C181 7.20 2.08 16.51; C182 7.24 2.05 15.02; O183 7.91 2.87 14.40; O184 6.64 1.02 14.42; H185 7.32 4.43 19.06; H186 6.25 3.03 18.95; H187 7.99 2.80 19.06; H188 8.25 3.93 16.79; H189 6.53 4.10 16.68; H190 8.05 1.46 16.85; H191 6.32 1.56 16.87; H231 4.38 0.84 13.97; H232 5.52 0.98 14.28", "the surface after the step": "Ru78 6.74 0.79 12.28; Ru79 4.06 0.78 12.24; Ru82 8.09 3.10 12.27; H231 4.20 0.79 13.85"}}], "run_times": ["r²SCAN+rVV10 relaxation, with the learned potential PET-MAD choosing the steps, 9 runs (218 to 232 atoms): 200 to 1,250 s each on 16 vCPUs (AMD EPYC, Intel Xeon).", "r²SCAN+rVV10 single point, with a search for lower electronic states, 15 runs (218 to 232 atoms): 1,823 to 8,537 s each on 16 vCPUs (AMD EPYC, Intel Xeon).", "r²SCAN+rVV10 relaxation of a molecule in the DFT code, with the learned potential PET-MAD choosing the steps, 3 runs (2 to 14 atoms): 13 to 56 s each on 8 vCPUs (AMD EPYC, Intel Xeon).", "r²SCAN+rVV10 single point of a molecule in the DFT code, with a search for lower electronic states, 3 runs (2 to 14 atoms): 18 to 74 s each on 8 vCPUs (AMD EPYC, Intel Xeon).", "search for the step's paths with the learned potential PET-MAD and D3(BJ) (232 atoms): 7,250 s on 32 vCPUs (AMD EPYC).", "r²SCAN+rVV10 search for saddles and their ends in the DFT code, with the learned potential PET-MAD choosing the steps, 2 runs (232 atoms): 2,337 to 14,065 s each on 16 vCPUs (Intel Xeon).", "anneals by molecular dynamics, and relaxations with a learned potential, and not DFT, 2 runs (218 atoms): 68 to 78 s each on one shared H100.", "rev-vdW-DF2 single point, with a search for lower electronic states, 3 runs (218 to 230 atoms): 1,097 to 3,627 s each on 16 vCPUs (AMD EPYC, Intel Xeon).", "optB88-vdW single point, with a search for lower electronic states, 3 runs (218 to 230 atoms): 1,925 to 3,581 s each on 16 vCPUs (Intel Xeon).", "RPBE single point, with a search for lower electronic states, 3 runs (218 to 230 atoms): 972 to 3,005 s each on 16 vCPUs (AMD EPYC, Intel Xeon).", "rev-vdW-DF2 single point of a molecule in the DFT code, with a search for lower electronic states, 3 runs (2 to 14 atoms): 10 to 62 s each on 8 vCPUs (AMD EPYC, Intel Xeon).", "optB88-vdW single point of a molecule in the DFT code, with a search for lower electronic states, 3 runs (2 to 14 atoms): 10 to 30 s each on 8 vCPUs (AMD EPYC).", "RPBE single point of a molecule in the DFT code, with a search for lower electronic states, 3 runs (2 to 14 atoms): 6 to 21 s each on 8 vCPUs (AMD EPYC).", "rev-vdW-DF2 single points on 4 structures in the DFT code, with a search for lower electronic states, 2 runs (232 atoms): 4,049 to 11,441 s each on 16 vCPUs (AMD EPYC, Intel Xeon).", "optB88-vdW single points on 4 structures in the DFT code, with a search for lower electronic states, 2 runs (232 atoms): 3,811 to 12,228 s each on 16 vCPUs (AMD EPYC, Intel Xeon).", "RPBE single points on 4 structures in the DFT code, with a search for lower electronic states, 2 runs (232 atoms): 11,195 to 14,072 s each on 16 vCPUs (Intel Xeon).", "r²SCAN+rVV10 force constants by finite differences in the DFT code, 8 runs (218 to 232 atoms): 453 to 11,997 s each on 16 vCPUs (AMD EPYC, Intel Xeon).", "r²SCAN+rVV10 force constants by finite differences in the DFT code, 2 runs (2 to 14 atoms): 25 to 500 s each on 8 vCPUs (AMD EPYC, Intel Xeon)."]}